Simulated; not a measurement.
{"formula": "BaTiF6", "space_group": "R-3m", "property": "Seebeck coefficient against doping and temperature", "of": {"carriers": "electrons"}, "method": {"name": "Boltzmann equation at a constant relaxation time, on HSE06's bands with spin–orbit coupling, as our own script fitted them to its levels and r²SCAN's", "program": "The DFT code and BoltzTraP2 26.3.1"}, "notes": ["BoltzTraP2 interpolated the bands from 69 k-points that symmetry leaves distinct, and misses further points near the edges by about 1 meV.", "Each mass is that of one parabolic band with as many electrons and the same conductivity or Seebeck coefficient.", "The values without an axis are for grains of all orientations side by side.", "While one sign of carrier conducts, the coefficient depends on how the relaxation time changes with energy, and not on its length. The second set of values has scattering in proportion to the density of states, which in doped crystals missed measurements by more, nearly always falling short, and sometimes had the wrong sign.", "Doping only moves the Fermi level in the static crystal's bands, which is crude at 10²¹ per cm³. Phonon drag and polarons are left out, and whether the crystal can be so doped or so heated isn't calculated.", "The remaining notes are on the crystal's structure and ground state.", "The gap of a halide in r²SCAN is typically 25 to 35% too narrow, by our tests."], "caution": "Some of these results are doubtful; see the notes after them.", "values": {"net_doping_per_cm3": [1e+18, 1e+19, 1e+20, 1e+21], "seebeck_coefficient_microvolt_per_K": {"300 K": [-776, -578, -380, -185], "600 K": [-846, -647, -449, -250], "900 K": [-875, -677, -478, -279]}, "seebeck_coefficient_with_scattering_by_density_of_states_microvolt_per_K": {"300 K": [-722, -523, -326, -133], "600 K": [-811, -612, -414, -215], "900 K": [-850, -652, -453, -254]}, "seebeck_coefficient_by_axis_microvolt_per_K": {"a": {"300 K": [-776, -578, -380, -184], "600 K": [-845, -646, -448, -249], "900 K": [-875, -676, -478, -278]}, "c": {"300 K": [-776, -578, -380, -186], "600 K": [-848, -649, -451, -252], "900 K": [-877, -679, -480, -281]}}, "conductivity_over_relaxation_time_1e18_per_ohm_m_s": {"300 K": [0.0029, 0.029, 0.28, 2.5], "600 K": [0.001, 0.01, 0.099, 0.92], "900 K": [0.00053, 0.0053, 0.052, 0.5]}, "conductivity_over_relaxation_time_by_axis_1e18_per_ohm_m_s": {"a": {"300 K": [0.003, 0.03, 0.3, 2.6], "600 K": [0.001, 0.01, 0.1, 0.96], "900 K": [0.00055, 0.0055, 0.055, 0.52]}, "c": {"300 K": [0.0026, 0.026, 0.25, 2.2], "600 K": [0.0009, 0.009, 0.09, 0.83], "900 K": [0.00048, 0.0048, 0.048, 0.45]}}, "fermi_level_above_the_conduction_band_bottom_eV": {"300 K": [-0.18, -0.12, -0.06, 0.0], "600 K": [-0.44, -0.32, -0.2, -0.08], "900 K": [-0.72, -0.54, -0.36, -0.18]}, "conductivity_mass_in_electron_masses": {"300 K": [9.8, 9.8, 10, 11], "600 K": [28, 28, 28, 31], "900 K": [54, 54, 54, 57]}, "seebeck_mass_in_electron_masses": {"300 K": [8.9, 8.9, 8.9, 8.4], "600 K": [7.6, 7.6, 7.6, 7.3], "900 K": [6.4, 6.4, 6.4, 6.2]}, "highest_power_factor_over_relaxation_time_1e10_W_per_m_K2_s": {"300 K": 8.5, "600 K": 5.7, "900 K": 3.9}, "doping_at_that_power_factor_per_cm3": {"300 K": 9e+20, "600 K": 1e+21, "900 K": 1e+21}, "seebeck_coefficient_at_that_power_factor_microvolt_per_K": {"300 K": -191, "600 K": -250, "900 K": -279}, "gap_of_these_bands_eV": 6.71}, "structure": {"cell": {"a": 7.408, "c": 7.224}, "sites": [["Ba", "3a", 0, 0, 0], ["Ti", "3b", 0, 0, 0.5], ["F", "18h", 0.1163, 0.8837, 0.6562]], "relaxed_in": "r²SCAN", "starting_structure": "a calculated one from the Materials Project"}, "ground_state": {"method": "r²SCAN", "program": "dft", "energy_above_hull_meV_per_atom": 0, "magnetic_order": "none"}, "notes_on_the_results": {"notes": ["The electrons are so heavy that they may hop rather than move in bands, which the calculation assumes.", "The bands are r²SCAN's, corrected by a fit to HSE06's own levels at 57 k-points. Near the edges the fit misses a point that is left out of it by about 1 meV, on average.", "The bands have a gap of 6.71 eV, against a gap of 5.05 eV in r²SCAN with spin–orbit coupling.", "Within 0.3 eV of their bottom, the conduction bands have minima at the zone-boundary point k = (0.5, 0.5, 0) (3 valleys), at a point near k = (0, 0.73, 0.02) (2 valleys, 0.12 eV higher) and at Γ (one valley, 0.16 eV higher). Here k is in the reciprocal axes of the conventional cell. Valleys with a barrier of under 15 meV between them count as one.", "The highest power factor is sought among the dopings of 10¹⁷ to 10²¹ per cm³ that give the coefficient the carriers' own sign, and leave the Fermi level within 0.5 eV of the gap. At 600 and 900 K it is still rising at one of those limits."], "on_the_method": {"known_error": "In our only tests with gaps over 1 eV in r²SCAN, on three oxides and TiCoSb, whose gaps reach 2.2 eV, it fell short of all 14 measured coefficients, typically by a third."}}, "run_times": {"this_property": ["r²SCAN+SOC single point with band energies, 2 runs (8 atoms, 100 k-points): 9 s (bands at 40 k-points) and 12 s (bands at 69 k-points) on 16 vCPUs (AMD EPYC).", "r²SCAN+SOC single point with band energies (8 atoms, 100 k-points, bands at 12 k-points): 11 s on 4 vCPUs (AMD EPYC).", "Gaussian-process model of a hybrid's correction to the bands, 3 runs: 1 to 2 s each on 4 vCPUs, summing to 5 s.", "HSE06+SOC single point with band energies, 2 runs (8 atoms, 54 k-points, light settings): 45 s (bands at 20 k-points) and 78 s (bands at 25 k-points) on 16 vCPUs (AMD EPYC).", "BoltzTraP2, band interpolation and Boltzmann transport (8 atoms, 11 bands, 69 irreducible k-points): 7 s on 4 vCPUs (AMD EPYC).", "BoltzTraP2, band interpolation and search for valleys (8 atoms, 11 bands, 69 irreducible k-points): 3 s on 4 vCPUs (AMD EPYC).", "Together these used 40 vCPU-minutes."]}}